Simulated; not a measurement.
{"series": "Loss of an alkene from StBu in MCl2(StBu), in the gas", "what_changes": "the central atom, M", "about": "These values are gathered from the members' own records, and the series may have further members that aren't given here. A pair of members is compared in the methods that have both. The methods disagree on it if two put it in opposite orders, each by more than any stated margin, and it's otherwise too close to tell if one is within that margin. Signs are counted likewise. A percentage is null where the mean size is within the margin. Agreement between methods doesn't show that they're right.", "quantities": [{"quantity": "the reaction's enthalpy at 298 K, in kJ/mol", "methods_and_checks": ["Single points, in Gaussian bases, on PBE0-D3(BJ) structures, with shared vibrational and spin–orbit terms. CCSD(T) is in a triple-zeta basis, with MP2's correction to quadruple zeta. A member may never have been made. The check that follows covers only the members that are marked as within it. On 16 measured enthalpies of reductive elimination (of H2, CH4, SiH4 or a halogen, mostly from groups 13 and 14), ωB97M-V is off by a mean of 11 kJ/mol (3.7%), and passes the marks that were set beforehand."], "members": [{"member": "BCl2(StBu)", "ωB97M-V": 75.9, "PBE0-D3(BJ)": 85.0, "r²SCAN-D4": 77.5, "ωB97M(2)": 80.3, "CCSD(T)": 77.3}, {"member": "AlCl2(StBu)", "ωB97M-V": 69.5, "PBE0-D3(BJ)": 78.9, "r²SCAN-D4": 70.2, "ωB97M(2)": 73.2, "CCSD(T)": 69.6}, {"member": "GaCl2(StBu)", "ωB97M-V": 75.9, "PBE0-D3(BJ)": 85.0, "r²SCAN-D4": 77.3, "ωB97M(2)": 80.1, "CCSD(T)": 77.6}, {"member": "InCl2(StBu)", "ωB97M-V": 76.4, "PBE0-D3(BJ)": 85.5, "r²SCAN-D4": 77.6, "ωB97M(2)": 80.9, "CCSD(T)": 79.1}], "agreement": {"margin": 4.0, "all methods": {"on_each_member's_sign": {"agree": 4, "disagree": 0}, "on_each_pair's_order": {"agree": 3, "disagree": 0, "too_close_to_tell": 3}}, "PBE0-D3(BJ) against ωB97M-V": {"on_each_member's_sign": {"agree": 4, "disagree": 0}, "on_each_pair's_order": {"agree": 3, "disagree": 0, "too_close_to_tell": 3}, "mean_difference": 9.17, "mean_absolute_difference_as_percent_of_the_mean_size": 12.3, "mean_absolute_difference_in_changes_between_members_as_percent_of_their_mean_size": null}, "r²SCAN-D4 against ωB97M-V": {"on_each_member's_sign": {"agree": 4, "disagree": 0}, "on_each_pair's_order": {"agree": 3, "disagree": 0, "too_close_to_tell": 3}, "mean_difference": 1.22, "mean_absolute_difference_as_percent_of_the_mean_size": 1.6, "mean_absolute_difference_in_changes_between_members_as_percent_of_their_mean_size": null}, "ωB97M(2) against ωB97M-V": {"on_each_member's_sign": {"agree": 4, "disagree": 0}, "on_each_pair's_order": {"agree": 3, "disagree": 0, "too_close_to_tell": 3}, "mean_difference": 4.2, "mean_absolute_difference_as_percent_of_the_mean_size": 5.6, "mean_absolute_difference_in_changes_between_members_as_percent_of_their_mean_size": null}, "CCSD(T) against ωB97M-V": {"on_each_member's_sign": {"agree": 4, "disagree": 0}, "on_each_pair's_order": {"agree": 3, "disagree": 0, "too_close_to_tell": 3}, "mean_difference": 1.47, "mean_absolute_difference_as_percent_of_the_mean_size": 2.0, "mean_absolute_difference_in_changes_between_members_as_percent_of_their_mean_size": null}}}, {"quantity": "the saddle point's enthalpy over the separate reactants at 298 K, in kJ/mol", "methods_and_checks": ["Single points, in Gaussian bases, on PBE0-D3(BJ) structures, with shared vibrational and spin–orbit terms. CCSD(T) is in a triple-zeta basis, with MP2's correction to quadruple zeta. A member may never have been made. The check that follows covers only the members that are marked as within it. A check on 9 measured activation energies (of β-hydride elimination from alkyls of B, Al and Ga, and of the decay of SiH4, Si2H6 and GeH4) missed its marks, as only 5 gave a saddle in PBE0. With ωB97M-V added for such saddles, 9 of the same cases give one, and ωB97M-V is off by a mean of 10 kJ/mol (6.3%), and most on Si2H6, whose saddle lies under its products. Its changes between like molecules are 83% off, and too few are clear for a verdict."], "members": [{"member": "BCl2(StBu)", "ωB97M-V": 213.6, "PBE0-D3(BJ)": 202.0, "r²SCAN-D4": 182.5, "ωB97M(2)": 223.4, "CCSD(T)": 226.2}, {"member": "AlCl2(StBu)", "ωB97M-V": 198.7, "PBE0-D3(BJ)": 190.4, "r²SCAN-D4": 174.7, "ωB97M(2)": 208.9, "CCSD(T)": 214.5}, {"member": "GaCl2(StBu)", "ωB97M-V": 198.5, "PBE0-D3(BJ)": 191.1, "r²SCAN-D4": 175.2, "ωB97M(2)": 208.3, "CCSD(T)": 213.8}, {"member": "InCl2(StBu)", "ωB97M-V": 200.2, "PBE0-D3(BJ)": 191.9, "r²SCAN-D4": 175.7, "ωB97M(2)": 209.0, "CCSD(T)": 213.8}], "agreement": {"margin": 4.0, "all methods": {"on_each_member's_sign": {"agree": 4, "disagree": 0}, "on_each_pair's_order": {"agree": 3, "disagree": 0, "too_close_to_tell": 3}}, "PBE0-D3(BJ) against ωB97M-V": {"on_each_member's_sign": {"agree": 4, "disagree": 0}, "on_each_pair's_order": {"agree": 3, "disagree": 0, "too_close_to_tell": 3}, "mean_difference": -8.9, "mean_absolute_difference_as_percent_of_the_mean_size": 4.4, "mean_absolute_difference_in_changes_between_members_as_percent_of_their_mean_size": 26.9}, "r²SCAN-D4 against ωB97M-V": {"on_each_member's_sign": {"agree": 4, "disagree": 0}, "on_each_pair's_order": {"agree": 3, "disagree": 0, "too_close_to_tell": 3}, "mean_difference": -25.7, "mean_absolute_difference_as_percent_of_the_mean_size": 12.7, "mean_absolute_difference_in_changes_between_members_as_percent_of_their_mean_size": 51.1}, "ωB97M(2) against ωB97M-V": {"on_each_member's_sign": {"agree": 4, "disagree": 0}, "on_each_pair's_order": {"agree": 3, "disagree": 0, "too_close_to_tell": 3}, "mean_difference": 9.65, "mean_absolute_difference_as_percent_of_the_mean_size": 4.8, "mean_absolute_difference_in_changes_between_members_as_percent_of_their_mean_size": 9.0}, "CCSD(T) against ωB97M-V": {"on_each_member's_sign": {"agree": 4, "disagree": 0}, "on_each_pair's_order": {"agree": 3, "disagree": 0, "too_close_to_tell": 3}, "mean_difference": 14.3, "mean_absolute_difference_as_percent_of_the_mean_size": 7.1, "mean_absolute_difference_in_changes_between_members_as_percent_of_their_mean_size": 24.1}}}]}